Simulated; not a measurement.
{"formula": "Sc4Ru2Zn", "space_group": "R-3m", "property": "optical response and colour of a metal", "method": {"name": "r²SCAN", "program": "dft", "known_error": "In our tests on 21 metals, its reflectance near 633 nm missed the measured one by 4 percentage points in the median, but by 19 to 28 in copper, TiN and AuAl₂, and in an earlier test by 38 in VN."}, "notes": ["The spectrum is that of independent particles, without local fields or spin–orbit coupling. The free electrons' damping isn't calculated, but taken as 0.1 eV. The transitions between bands are smeared by 0.1 eV, and their lifetimes, which would smooth peaks and dips, are left out.", "A reflectance is a flat surface's at normal incidence, and the colour is that of its mirror reflection in daylight. They and ε are means over polarisations. The film is free-standing and has that mean ε, and the sunlight is AM1.5G. The sphere is far smaller than the wavelength, and a value for a range is a mean over photon energy.", "The lowest plasmon is taken as the first energy at which ε₁ rises through zero with an ε₂ under 2, or under 5 if that zero is sharp. The strongest peak of energy loss can lie far higher. Over 8 eV ε₁ often grazes zero, so the plasmon can be many eV wide, and another zero could have counted. Its energy hasn't been tested against measurement."], "structure": {"cell": {"a": 4.576, "c": 21.715}, "sites": [["Sc", "6c", 0, 0, 0.1303], ["Sc", "6c", 0, 0, 0.3821], ["Ru", "6c", 0, 0, 0.2546], ["Zn", "3a", 0, 0, 0]], "relaxed_in": "r²SCAN", "starting_structure": "a calculated one from the Alexandria database"}, "values": {"unscreened_plasma_energy_of_free_electrons_eV": 3.69, "least_unscreened_plasma_energy_over_polarisations_eV": 3.33, "polarisation_of_plasmon_and_onset": "across c", "lowest_plasmon_eV": 12.84, "interband_onset_eV": null, "reflectance_percent": {"450 nm": 49, "550 nm": 54, "633 nm": 58, "650 nm": 58}, "permittivity_at_633_nm": {"ε1": -1.4, "ε2": 24}, "interband_ε2": {"0.5 eV": 41, "0.75 eV": 24, "1 eV": 30, "1.25 eV": 32, "1.5 eV": 27, "2 eV": 22, "3 eV": 16, "5 eV": 10}, "plasmonic_quality_−ε1/ε2_at_633_nm": 0.06, "colour_CIELAB": {"L*": 79, "a*": 1, "b*": 5, "C*": 5}, "sunlight_absorbed_by_an_opaque_piece_percent": 44, "daylight_through_a_10_nm_film_percent": 23, "width_of_hyperbolic_range_eV": 0.0, "absorption_of_a_small_sphere_in_water_um2_per_um3": {"400 to 700 nm": 15, "700 to 1350 nm": 4.7}, "mean_interband_ε2_from_800_to_2500_nm": 29}, "ground_state": {"method": "r²SCAN", "program": "dft", "energy_above_hull_meV_per_atom": 108, "magnetic_order": "none"}, "notes_on_the_results": {"notes": ["The free electrons' plasma energy is 3.69 eV (3.9 across c and 3.3 along c). The plasmon is given for light polarised across c, where the crystal conducts best. That polarisation's ε₁ first rises through zero at 0.79 eV, but with an ε₂ of 26 that is too damped to count as a plasmon. The lowest zero that is sharp, or has little loss, is the plasmon at 12.84 eV.", "Up to 8 eV, the mean ε₂ of the transitions between bands has a local peak of 33 at 1.2 eV. For light polarised across c, the ε₂ of the transitions between bands is already over 1 at 0.3 eV, the lowest energy that is looked at, so no onset is given. A clear window, in which it stays under 1 just above the plasmon, is looked for only where the plasmon lies under 5 eV.", "The absorption of a small sphere of it in water has no strong, clear peak between 0.5 and 5 eV, but rises to 52 μm² per μm³ by 5 eV. The sphere's plasmon needs ε₁ near −3.5 and a small ε₂.", "From 2.38 eV to 3.04 eV, ε₁ is negative for one polarisation and positive for another, and that is the widest of several such stretches. But to count as hyperbolic it has to be larger in size than ε₂ in both, and no such range is 0.05 eV wide. Within that stretch it comes nearest at 2.98 eV, where ε is −1.2 + 15i across c and 1.3 + 17i along c."]}, "run_times": {"this_property": ["r²SCAN single point with independent-particle optics (7 atoms, 500 k-points, 114 bands, k·p interpolation between the k-points): 57 s on 4 vCPUs (Intel Xeon)."]}}